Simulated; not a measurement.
{"formula": "Nb3Pd2", "space_group": "I4/mmm", "property": "optical response and colour of a metal", "method": {"name": "r²SCAN", "program": "dft", "known_error": "In our tests on 21 metals, its reflectance near 633 nm missed the measured one by 4 percentage points in the median, but by 19 to 28 in copper, TiN and AuAl₂, and in an earlier test by 38 in VN."}, "notes": ["The spectrum is that of independent particles, without local fields or spin–orbit coupling. The free electrons' damping isn't calculated, but taken as 0.1 eV. The transitions between bands are smeared by 0.1 eV, and their lifetimes, which would smooth peaks and dips, are left out.", "A reflectance is a flat surface's at normal incidence, and the colour is that of its mirror reflection in daylight. They and ε are means over polarisations. The film is free-standing and has that mean ε, and the sunlight is AM1.5G. The sphere is far smaller than the wavelength, and a value for a range is a mean over photon energy.", "The lowest plasmon is taken as the first energy at which ε₁ rises through zero with an ε₂ under 2, or under 5 if that zero is sharp. The strongest peak of energy loss can lie far higher. Over 8 eV ε₁ often grazes zero, so the plasmon can be many eV wide, and another zero could have counted. Its energy hasn't been tested against measurement."], "structure": {"cell": {"a": 2.793, "c": 21.185}, "sites": [["Nb", "2a", 0, 0, 0], ["Nb", "4e", 0, 0, 0.1954], ["Pd", "4e", 0, 0, 0.4036]], "relaxed_in": "r²SCAN", "starting_structure": "a calculated one from the Alexandria database"}, "values": {"unscreened_plasma_energy_of_free_electrons_eV": 5.83, "least_unscreened_plasma_energy_over_polarisations_eV": 5.13, "polarisation_of_plasmon_and_onset": "across c", "lowest_plasmon_eV": 12.11, "interband_onset_eV": null, "reflectance_percent": {"450 nm": 56, "550 nm": 61, "633 nm": 65, "650 nm": 67}, "permittivity_at_633_nm": {"ε1": -9.6, "ε2": 26}, "interband_ε2": {"0.5 eV": 57, "0.75 eV": 55, "1 eV": 51, "1.25 eV": 42, "1.5 eV": 44, "2 eV": 25, "3 eV": 17, "5 eV": 12}, "plasmonic_quality_−ε1/ε2_at_633_nm": 0.37, "colour_CIELAB": {"L*": 82, "a*": 2, "b*": 5, "C*": 5}, "sunlight_absorbed_by_an_opaque_piece_percent": 33, "daylight_through_a_10_nm_film_percent": 18, "width_of_hyperbolic_range_eV": 0.0, "absorption_of_a_small_sphere_in_water_um2_per_um3": {"400 to 700 nm": 13, "700 to 1350 nm": 3.2}, "mean_interband_ε2_from_800_to_2500_nm": 49}, "ground_state": {"method": "r²SCAN", "program": "dft", "energy_above_hull_meV_per_atom": 24, "magnetic_order": "none"}, "notes_on_the_results": {"notes": ["The free electrons' plasma energy is 5.83 eV (6.1 across c and 5.1 along c). The plasmon is given for light polarised across c, where the crystal conducts best. With the transitions between bands, the lowest plasmon lies at 12.11 eV, where that polarisation's ε₁ rises through zero and ε₂, with the free electrons' part, is 1.8.", "For light polarised across c, the ε₂ of the transitions between bands is already over 1 at 0.3 eV, the lowest energy that is looked at, so no onset is given. A clear window, in which it stays under 1 just above the plasmon, is looked for only where the plasmon lies under 5 eV.", "At 633 nm, depending on the polarisation, it reflects 66% across c and 64% along c, a contrast of 2 points.", "The absorption of a small sphere of it in water has no strong, clear peak between 0.5 and 5 eV, but rises to 41 μm² per μm³ by 5 eV. The sphere's plasmon needs ε₁ near −3.5 and a small ε₂.", "From 3.61 eV to 4.43 eV, ε₁ is negative for one polarisation and positive for another, and that is the widest of several such stretches. But to count as hyperbolic it has to be larger in size than ε₂ in both, and no such range is 0.05 eV wide. Within that stretch it comes nearest at 4.16 eV, where ε is −5.0 + 15i across c and 4.7 + 15i along c."]}, "run_times": {"this_property": ["r²SCAN single point with independent-particle optics (5 atoms, 676 k-points, 51 empty bands): 5.3 min on 4 vCPUs (AMD EPYC)."]}}